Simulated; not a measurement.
{"material": "amorphous SiO₂/largely crystalline HfO₂ with an oxide layer of 75% Sr and 25% Mo", "family": "dipole layers between amorphous silica and largely crystalline hafnia", "design": {"dopant": "Sr", "codopant": "Mo", "share": 25}, "added_cations_1e14_per_cm2": {"Mo": 1.81, "Sr": 5.44}, "method": "Learned potentials made this structure. NEP89 quenched the two films, and PET-MAD relaxed them, and then, with every mass set to 25 u, melted the middle of the stack at 5000 K, held it at 3200 K for 4.5 ps, cooled it to 1400 K in 9 ps and then to 100 K, and relaxed it. r²SCAN at 500 eV (PAW, Γ point, dipole correction) then relaxed it for up to 12 steps, towards 0.12 eV/Å. Atoms tagged 0 stayed where the potentials put them, and those tagged 2 moved as one body. The undoped stacks' and crystalline oxides' values were calculated beforehand in the DFT code, with the same PAW files. A threshold shift is the vacuum step of a blank, which is the same stack with a layer of HfO₂, less this stack's.", "check_against_measurements": "This method missed its check: for six elements, differences between mean shifts were 0.32 V off, where 0.25 was allowed and predicting no change gives 0.44. That supports a large change's direction, and not its size. The other quantities are unchecked. No measured shift was compared for Mo. Measured with Sr alone, in other stacks: the most negative of five caps of unknown dose (Kirsch et al., Applied Physics Letters, 2008), whose shifts were 0.25 to 0.6 V in size (Sivasubramani et al., VLSI Symposium 2007).", "limits": "There is no silicon channel, gate metal or fixed charge, and the layer was put at the interface by hand. The potentials have no explicit long-range electrostatics. PET-MAD's energies favour large dipoles more than r²SCAN's do, so it probably exaggerates differences between layers. The slab's free faces can set its gap. The melt's height is fixed by an assumed volume for each oxide, which the added thickness mostly repeats.", "note": "This is one small glass. Its step scatters from glass to glass by 0.6 to 1.2 V, depending on the layer, so only the mean of many is a prediction. A state's shares are as the DFT code divides it among the atoms, and another division would give other shares.", "zero_of_the_shifts": "The blank only adds HfO₂ to HfO₂, which should shift nothing, yet its vacuum step lies 0.26 ± 0.05 V from that of the stack with no layer, for an unknown cause. So the zero of these shifts is unsure by about that much, and those from the blank were mostly more negative than the measured ones.", "threshold_shift_of_all_cells_V": {"mean": -0.851, "standard_error": 0.081, "cells": 127, "mean_from_the_stack_with_no_layer": -0.588}, "r2SCAN": {"vacuum_step_hafnia_less_silica_eV": -0.713, "slab_gap_eV": 3.223, "highest_filled_state_shares": {"O": 0.95, "Si": 0.0, "Hf": 0.04, "Mo": 0.01, "Sr": 0.01}, "lowest_empty_state_shares": {"O": 0.41, "Si": 0.0, "Hf": 0.03, "Mo": 0.54, "Sr": 0.02}, "threshold_shift_V": -0.831, "largest_force_left_eV_per_angstrom": 0.098, "dopants": {"Mo": {"effective_coordination_number": 3.85, "oxygen_bond_angstrom": 1.786, "share_of_its_oxygens_on_Si": 0.0, "share_of_its_oxygens_on_Hf": 0.5}, "Sr": {"effective_coordination_number": 5.98, "oxygen_bond_angstrom": 2.572, "share_of_its_oxygens_on_Si": 0.46, "share_of_its_oxygens_on_Hf": 0.54}}, "Si_O_Si_bridges": 43, "oxygens_on_one_Si": 10, "O_O_bonds": 0}, "structure_from_the_learned_potentials": {"cell_angstrom": [10.5, 10.5, 29.0], "elements": "O Si Si Si O O O Si O O O O O O O Si O O Si Si O O Si O O Si O O Si O Si O Si O Si O O O Si O O O O O Si Si O O O Si O O O O Si O O Si O O O O O Si O Si O Si Si Si O O O O O Hf O Hf O O Hf Hf Hf Hf Hf O O O Hf O O O O Hf O Hf O O O O O O O O O O O O O Hf O Hf Hf O Hf Hf O O O O Hf Hf O O O Hf O O Hf O Hf Hf Hf O O O Hf O O O O Hf O O O Mo Sr O O O O O Sr Sr O O O Sr O O Mo Sr O Sr", "tags": "11101010011010101100010010001110100001111110111101101010100001010011101011112111111121212122222122121222122212212221111121112221112222112212212111111111111111111111", "positions_angstrom": [[0.806, 5.625, 9.847], [7.103, 9.472, 10.218], [0.246, 7.118, 9.629], [6.634, 8.382, 7.259], [1.989, 1.833, 12.934], [3.826, 2.789, 8.574], [8.471, 10.346, 10.334], [9.465, 2.589, 8.027], [0.504, 2.255, 7.563], [7.803, 3.899, 13.212], [2.28, 5.325, 12.076], [0.215, 10.23, 7.521], [7.252, 8.253, 11.33], [9.564, 5.928, 5.84], [5.823, 10.324, 10.667], [0.152, 10.073, 5.885], [3.388, 6.029, 14.251], [7.721, 5.663, 10.621], [8.408, 1.641, 5.59], [4.251, 2.934, 7.035], [5.741, 6.997, 7.261], [2.127, 3.494, 10.468], [5.97, 5.375, 7.182], [7.142, 5.053, 6.118], [9.599, 7.499, 10.696], [5.689, 0.572, 5.852], [8.088, 7.968, 6.716], [10.138, 7.206, 8.15], [8.866, 1.361, 10.806], [2.24, 7.783, 12.639], [6.182, 5.224, 10.226], [8.391, 1.663, 7.225], [2.914, 2.264, 9.831], [6.766, 9.087, 8.702], [2.854, 0.858, 5.898], [1.548, 0.157, 5.226], [4.211, 0.313, 5.182], [1.7, 1.142, 9.652], [1.174, 4.645, 11.086], [0.268, 8.409, 15.372], [5.864, 3.947, 11.298], [0.05, 0.544, 14.282], [1.96, 1.828, 16.365], [4.683, 4.481, 6.735], [1.924, 8.843, 11.438], [5.731, 0.694, 13.938], [5.126, 0.687, 15.452], [9.38, 2.265, 9.583], [3.076, 2.492, 5.973], [6.833, 3.072, 12.286], [1.393, 8.201, 10.046], [6.43, 4.784, 8.618], [9.948, 1.396, 11.961], [9.149, 4.119, 7.631], [8.28, 6.926, 11.42], [2.651, 0.53, 7.508], [10.391, 4.317, 11.976], [9.586, 7.378, 6.617], [9.504, 0.503, 5.192], [8.792, 3.213, 5.192], [6.974, 1.133, 5.002], [3.941, 1.596, 10.914], [6.045, 9.573, 6.347], [4.42, 0.122, 11.362], [5.433, 1.809, 6.889], [8.686, 4.574, 6.137], [0.933, 9.9, 12.129], [0.738, 0.908, 12.844], [2.088, 6.316, 13.38], [1.196, 0.878, 8.142], [0.725, 5.93, 14.116], [10.424, 8.464, 5.72], [6.063, 1.57, 17.724], [8.638, 5.771, 15.497], [1.33, 2.515, 20.34], [9.518, 4.792, 13.763], [10.075, 1.38, 22.183], [3.36, 4.107, 19.854], [4.843, 8.016, 20.282], [10.244, 3.391, 15.055], [6.592, 8.962, 19.761], [0.562, 6.592, 18.945], [9.939, 9.37, 19.884], [10.134, 3.61, 19.758], [6.575, 5.159, 23.572], [10.12, 8.293, 18.242], [4.826, 9.111, 23.936], [4.992, 2.751, 20.336], [4.827, 7.743, 22.466], [0.933, 7.831, 20.445], [3.071, 3.909, 21.986], [6.575, 6.627, 22.177], [10.078, 3.908, 21.989], [10.075, 5.158, 23.574], [3.073, 1.38, 22.18], [6.933, 10.484, 16.474], [4.822, 3.862, 23.936], [1.328, 9.108, 23.938], [9.447, 5.36, 19.152], [10.074, 6.628, 22.181], [6.206, 9.122, 17.783], [1.327, 3.861, 23.948], [1.324, 1.05, 23.998], [8.325, 1.054, 23.997], [2.845, 8.84, 15.96], [8.321, 6.306, 23.995], [6.582, 3.906, 21.988], [4.826, 1.052, 23.99], [4.557, 5.388, 19.148], [4.826, 2.493, 22.465], [6.582, 9.156, 21.983], [4.009, 1.925, 16.757], [1.324, 7.742, 22.463], [1.324, 6.304, 23.996], [8.326, 7.745, 22.464], [3.307, 9.542, 19.824], [6.016, 6.988, 15.089], [3.381, 0.461, 18.364], [8.605, 0.929, 16.52], [0.73, 10.389, 17.246], [10.075, 10.405, 23.569], [1.616, 1.404, 18.556], [1.243, 10.378, 19.897], [5.149, 6.339, 10.636], [3.077, 6.628, 22.181], [6.577, 10.408, 23.568], [10.077, 9.157, 21.982], [8.278, 7.908, 20.346], [10.395, 1.608, 15.985], [1.406, 6.639, 17.102], [1.324, 2.495, 22.472], [8.327, 2.497, 22.47], [3.074, 10.404, 23.568], [8.33, 3.862, 23.947], [3.373, 9.45, 11.03], [8.242, 2.795, 20.227], [3.074, 5.157, 23.572], [6.579, 1.379, 22.178], [8.07, 10.491, 19.668], [4.827, 6.305, 23.998], [8.328, 9.111, 23.939], [6.524, 1.56, 19.659], [3.074, 9.156, 21.981], [4.033, 3.415, 15.581], [8.59, 6.68, 12.967], [7.462, 6.945, 16.085], [4.315, 7.087, 17.34], [1.498, 4.945, 19.599], [10.468, 2.598, 18.028], [5.315, 0.033, 20.082], [2.615, 8.315, 18.51], [6.899, 6.455, 17.681], [3.656, 3.469, 13.164], [4.925, 7.46, 12.744], [3.045, 3.038, 18.237], [8.077, 8.627, 15.952], [7.096, 10.414, 14.24], [6.923, 5.287, 19.883], [7.496, 1.966, 11.347], [5.817, 2.194, 13.275], [1.304, 8.649, 16.724], [9.17, 9.091, 13.702], [4.696, 10.394, 12.959], [1.821, 4.443, 16.099]]}, "structure_after_r2SCAN": {"cell_angstrom": [10.5, 10.5, 29.0], "elements": "O Si Si Si O O O Si O O O O O O O Si O O Si Si O O Si O O Si O O Si O Si O Si O Si O O O Si O O O O O Si Si O O O Si O O O O Si O O Si O O O O O Si O Si O Si Si Si O O O O O Hf O Hf O O Hf Hf Hf Hf Hf O O O Hf O O O O Hf O Hf O O O O O O O O O O O O O Hf O Hf Hf O Hf Hf O O O O Hf Hf O O O Hf O O Hf O Hf Hf Hf O O O Hf O O O O Hf O O O Mo Sr O O O O O Sr Sr O O O Sr O O Mo Sr O Sr", "tags": "11101010011010101100010010001110100001111110111101101010100001010011101011112111111121212122222122121222122212212221111121112221112222112212212111111111111111111111", "positions_angstrom": [[0.843, 5.768, 9.861], [7.119, 9.582, 10.175], [0.261, 7.238, 9.622], [6.634, 8.382, 7.259], [2.05, 2.039, 12.829], [3.826, 2.789, 8.574], [8.504, 10.426, 10.26], [9.465, 2.589, 8.027], [0.504, 2.255, 7.563], [7.828, 4.009, 13.231], [2.28, 5.349, 12.038], [0.215, 10.23, 7.521], [7.24, 8.382, 11.299], [9.564, 5.928, 5.84], [5.878, 10.51, 10.58], [0.152, 10.073, 5.885], [3.388, 6.155, 14.168], [7.74, 5.82, 10.548], [8.408, 1.641, 5.59], [4.251, 2.934, 7.035], [5.741, 6.997, 7.261], [2.049, 3.562, 10.349], [5.97, 5.375, 7.182], [7.142, 5.053, 6.118], [9.625, 7.637, 10.702], [5.689, 0.572, 5.852], [8.088, 7.968, 6.716], [10.138, 7.206, 8.15], [8.914, 1.414, 10.799], [2.35, 7.847, 12.454], [6.214, 5.295, 10.207], [8.391, 1.663, 7.225], [2.882, 2.317, 9.822], [6.766, 9.087, 8.702], [2.854, 0.858, 5.898], [1.548, 0.157, 5.226], [4.211, 0.313, 5.182], [1.702, 1.155, 9.649], [1.156, 4.714, 11.045], [0.343, 8.645, 15.289], [5.962, 4.016, 11.266], [0.186, 0.723, 14.242], [2.061, 2.107, 16.27], [4.683, 4.481, 6.735], [2.017, 8.969, 11.326], [5.742, 0.801, 13.878], [5.146, 0.856, 15.385], [9.394, 2.34, 9.588], [3.076, 2.492, 5.973], [6.898, 3.156, 12.287], [1.39, 8.37, 9.954], [6.43, 4.784, 8.618], [10.025, 1.396, 11.917], [9.149, 4.119, 7.631], [8.28, 7.067, 11.388], [2.651, 0.53, 7.508], [10.354, 4.415, 11.918], [9.586, 7.378, 6.617], [9.504, 0.503, 5.192], [8.792, 3.213, 5.192], [6.974, 1.133, 5.002], [3.938, 1.706, 10.908], [6.045, 9.573, 6.347], [4.471, 0.235, 11.293], [5.433, 1.809, 6.889], [8.686, 4.574, 6.137], [1.117, 10.026, 12.126], [0.858, 1.038, 12.797], [2.111, 6.436, 13.263], [1.196, 0.878, 8.142], [0.713, 6.172, 13.977], [10.424, 8.464, 5.72], [6.167, 1.85, 17.604], [8.695, 5.918, 15.471], [1.419, 2.838, 20.224], [9.541, 4.968, 13.72], [10.154, 1.71, 22.064], [3.432, 4.41, 19.742], [4.925, 8.337, 20.164], [10.354, 3.62, 14.974], [6.68, 9.282, 19.671], [0.608, 6.883, 18.828], [10.037, 9.672, 19.759], [10.214, 3.912, 19.635], [6.654, 5.489, 23.452], [10.21, 8.588, 18.117], [4.905, 9.441, 23.817], [5.07, 3.077, 20.208], [4.905, 8.073, 22.346], [1.008, 8.13, 20.315], [3.149, 4.239, 21.867], [6.654, 6.957, 22.058], [10.157, 4.238, 21.87], [10.153, 5.488, 23.455], [3.152, 1.71, 22.061], [7.011, 10.732, 16.391], [4.901, 4.192, 23.817], [1.406, 9.438, 23.818], [9.506, 5.646, 19.014], [10.153, 6.958, 22.062], [6.26, 9.4, 17.692], [1.406, 4.191, 23.829], [1.403, 1.38, 23.879], [8.404, 1.384, 23.878], [2.936, 9.074, 15.801], [8.4, 6.636, 23.876], [6.661, 4.236, 21.869], [4.905, 1.382, 23.871], [4.619, 5.7, 19.045], [4.904, 2.823, 22.346], [6.661, 9.486, 21.863], [4.122, 2.196, 16.669], [1.403, 8.072, 22.344], [1.402, 6.634, 23.876], [8.404, 8.075, 22.344], [3.399, 9.857, 19.72], [6.058, 7.138, 15.0], [3.491, 0.796, 18.291], [8.711, 1.118, 16.379], [0.861, 10.658, 17.141], [10.154, 10.735, 23.45], [1.717, 1.715, 18.462], [1.331, 10.696, 19.793], [5.151, 6.376, 10.629], [3.155, 6.958, 22.062], [6.656, 10.738, 23.448], [10.156, 9.487, 21.862], [8.373, 8.229, 20.226], [10.503, 1.842, 15.905], [1.519, 6.924, 17.017], [1.403, 2.825, 22.353], [8.406, 2.827, 22.351], [3.153, 10.734, 23.448], [8.409, 4.192, 23.828], [3.468, 9.548, 10.887], [8.322, 3.112, 20.11], [3.153, 5.487, 23.453], [6.657, 1.709, 22.059], [8.147, 10.808, 19.528], [4.905, 6.635, 23.879], [8.407, 9.441, 23.82], [6.609, 1.877, 19.553], [3.153, 9.486, 21.862], [4.165, 3.661, 15.475], [8.548, 6.827, 12.94], [7.517, 7.13, 15.988], [4.408, 7.401, 17.282], [1.556, 5.237, 19.466], [10.536, 2.853, 17.922], [5.406, 0.356, 19.976], [2.709, 8.664, 18.383], [6.951, 6.744, 17.602], [3.754, 3.653, 13.093], [4.979, 7.556, 12.728], [3.134, 3.357, 18.11], [8.118, 8.808, 15.856], [7.129, 10.565, 14.17], [7.001, 5.586, 19.78], [7.581, 2.015, 11.412], [5.83, 2.295, 13.222], [1.411, 8.92, 16.608], [9.245, 9.299, 13.65], [4.738, 10.471, 12.888], [1.941, 4.712, 16.03]]}, "run_times": ["melt and quench of 2 cells with the learned potential PET-MAD, 64 runs (164 atoms): 2,013 to 4,847 s each on 4 vCPUs (AMD EPYC, Intel Xeon).", "r²SCAN relaxation, 128 runs (164 atoms): 104 to 1,006 s each on 16 vCPUs (AMD EPYC, Intel Xeon).", "HSE06 single point, 4 runs (164 atoms): 482 to 941 s each on 16 vCPUs (AMD EPYC, Intel Xeon)."]}